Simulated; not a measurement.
{"material": "LiPdGa2", "space_group": "Fm-3m (225)", "method": "Plane-wave PAW DFT in our DFT code, on a perfect, fully ordered crystal, which may really be disordered, or stable only at another pressure or temperature. The main method, r²SCAN, relaxed it at 0 K within its space group, and searched its primitive cell for a lower electronic or magnetic state. Its Fermi surface is in r²SCAN, PBEsol, LAK (the meta-GGA of Lebeda, Aschebrock and Kümmel), HSE06 and r²SCAN with spin–orbit coupling, all from that structure and any moments, with no further search. Spin–orbit coupling is left out unless it's named. The interpolated bands were cut into sheets at a row of energies, for a thermal mean at 295 K, and Chambers's formula was summed over the electrons' semiclassical orbits on them, without magnetic breakdown. Except in any section on phonons, the scattering isn't calculated. Every state is assumed to have either the same mean free path λ or the same relaxation time, whose size then cancels from the weak-field Hall coefficient. In r²SCAN with spin–orbit coupling the sheets are the program's coarser ones, since the run with the usual ones failed. The Hall tensors for assumed scattering in r²SCAN with spin–orbit coupling, at 295 K, and any bands' parts of them, come instead from further runs, in which our own code summed the weak-field limit of Chambers's formula over the sheets' triangles, with no orbits. Those sheets were cut at the usual accuracy, though in r²SCAN with spin–orbit coupling without the program's optional refinement.", "definitions": "The Hall tensor R is that of E = (R B) × J, and is negative for electrons. Its mean is a third of its trace. The Hall density is 1/|eR|, from that mean, and counts the carriers only for a single round pocket. ρλ is the resistivity times an equal path, and its mean is that of the mean conductivity. The Hall mobility is the size of the mean R over the mean resistivity, so in an anisotropic metal it mixes directions. It's left out where the anisotropy is extreme, or puts it above the mobility for every choice of axes. The ballistic conductance is per area of the named plane. x lies along a, y in the plane of a and b, and z at right angles to both.", "tests": "Our tests, as shares of a Hall tensor's largest component (or of 0.5e-10 m³/C, if that is more), for assumed scattering: in the main method, finer meshes and sheets moved about 4,000 metals' tensors at 0 K by a median 0.3%, about one in 100 by over 10%, and the worst by 56%. Our own sum over the triangles stands in for the orbits where the usual sheets failed, where ρλ differs over tenfold between directions, or where the tensors at 0 and 295 K lie very far apart. In PBEsol, VASP with BoltzTraP2 repeated 131 cells of up to 8 atoms within a median 2.5% for equal paths and 5% for equal times, though a tenth were over about 20% off, and the worst 73%. The finer settings moved the mean transverse magnetoresistance at 100 T nm by a median 0.3% of itself and up to 20%, where it's over 0.001%. HSE06's k-mesh is twice as coarse as the others', and neither it nor the phonons' meshes were tested.", "lab_check": "Our Hall coefficients missed their lab check, which was fixed beforehand for equal paths. In 15 nonmagnetic compounds at room temperature, two of them silicides and none an aluminide, the main method's differed from the measured ones by a median 59%, with one sign wrong, and 5 of 14 elements' signs were wrong too. For equal times the compounds' differed by 57%, with no sign wrong. With the phonons' own scattering they differed by 39%, with no sign wrong, in the 14 that gave a value. Most of the measurements are of films or were read off figures, and three doubtful ones were left out. Other studies of three of our worst misses, which we looked for only afterwards, differ from those used by up to tenfold and lie nearer to ours, so these figures may overstate our errors up to twofold.", "series": ["Crystals in Fm-3m with 2 Ga, 1 Li and 1 X in the primitive cell: Hall coefficients", "Crystals in Fm-3m with 1 Li, 1 Pd and 2 X in the primitive cell: Hall coefficients"], "with_the_phonons'_scattering": {"method": "The linearised Boltzmann equation was solved at 295 K, at each functional's own 0 K lattice and without spin–orbit coupling, with harmonic phonons and their couplings from density-functional perturbation theory. It leaves out thermal expansion, anharmonicity, defects and all other scattering. The mean free path is ρλ over the resistivity, averaged over three axes.", "by_method": {"r²SCAN": {"Hall_coefficient_1e-10_m3_C": 1.05, "resistivity_uohm_cm": 10.6, "mean_free_path_nm": 10.8, "Hall_mobility_cm2_V_s": 9.9, "cell_lengths_A": [6.107, 6.107, 6.107]}, "PBEsol": {"Hall_coefficient_1e-10_m3_C": 1.04, "resistivity_uohm_cm": 9.88, "mean_free_path_nm": 11.2, "Hall_mobility_cm2_V_s": 11.0, "cell_lengths_A": [6.082, 6.082, 6.082]}, "RPBE": {"Hall_coefficient_1e-10_m3_C": 0.677, "resistivity_uohm_cm": 13.3, "mean_free_path_nm": 7.71, "Hall_mobility_cm2_V_s": 5.1, "cell_lengths_A": [6.256, 6.256, 6.256]}}, "the_resistivity's_lab_check": "This method missed its lab check. At room temperature the main method differed from the measured phonon-limited resistivities of 10 compounds by a factor of 1.6 on average (7 too low). Studies of one compound can differ by 70%. It differed from 16 less certain values, most of which include defects' resistance, by a factor of 1.9 on average (15 too low)."}, "Hall_coefficient_at_295_K_for_assumed_scattering_1e-10_m3_C": {"r²SCAN": {"equal_mean_free_paths": 1.33, "equal_relaxation_times": 1.25}, "PBEsol": {"equal_mean_free_paths": 0.803, "equal_relaxation_times": 1.18}, "LAK": {"equal_mean_free_paths": 2.48, "equal_relaxation_times": 1.46}, "HSE06": {"equal_mean_free_paths": 1.69, "equal_relaxation_times": 1.29}, "r²SCAN with spin–orbit coupling": {"equal_mean_free_paths": 1.45, "equal_relaxation_times": 1.32}}, "its_mean_for_equal_paths": {"sign": "All 5 methods with a value have it positive, though they share that assumption.", "range_across_methods_1e-10_m3_C": 1.68, "as_percent_of_their_mean_size": 110.0}, "from_that_mean": {"r²SCAN": {"sign": "as of holes", "Hall_density_1e22_per_cm3": 4.68, "Hall_density_per_atom": 0.667, "Hall_mobility_for_each_nm_of_path_cm2_V_s": 1.17}, "PBEsol": {"sign": "as of holes", "Hall_density_1e22_per_cm3": 7.78, "Hall_density_per_atom": 1.11, "Hall_mobility_for_each_nm_of_path_cm2_V_s": 0.73}, "LAK": {"sign": "as of holes", "Hall_density_1e22_per_cm3": 2.52, "Hall_density_per_atom": 0.358, "Hall_mobility_for_each_nm_of_path_cm2_V_s": 2.19}, "HSE06": {"sign": "as of holes", "Hall_density_1e22_per_cm3": 3.69, "Hall_density_per_atom": 0.525, "Hall_mobility_for_each_nm_of_path_cm2_V_s": 1.46}, "r²SCAN with spin–orbit coupling": {"sign": "as of holes", "Hall_density_1e22_per_cm3": 4.3, "Hall_density_per_atom": 0.612, "Hall_mobility_for_each_nm_of_path_cm2_V_s": 1.26}}, "by_band_in_r²SCAN_for_equal_paths": {"about": "The bands near the Fermi level, upwards in energy, but for those with next to no part. Two that a screw axis sticks together on a face of the zone count as one.", "bands": [{"percent_of_the_conductivity": 42.2, "part_of_the_mean_Hall_coefficient_1e-10_m3_C": 1.32}, {"percent_of_the_conductivity": 57.0, "part_of_the_mean_Hall_coefficient_1e-10_m3_C": 0.331}, {"percent_of_the_conductivity": 0.8, "part_of_the_mean_Hall_coefficient_1e-10_m3_C": -0.321}]}, "magnetoresistance": {"about": "The rise of the resistivity in a field, in % and to no finer than 0.001, for equal paths. It depends only on the field times the path. A mean is over fields and currents along x, y and z. These values have no lab check.", "transverse_mean": {"r²SCAN": {"100 T nm": 0.78, "1000 T nm": 20.0}, "PBEsol": {"100 T nm": 0.88, "1000 T nm": 23.0}, "LAK": {"100 T nm": 0.62, "1000 T nm": 19.0}, "HSE06": {"100 T nm": 0.58, "1000 T nm": 18.0}, "r²SCAN with spin–orbit coupling": {"100 T nm": 0.65, "1000 T nm": 19.0}}, "longitudinal_mean": {"r²SCAN": {"100 T nm": 0.64, "1000 T nm": 18.0}, "PBEsol": {"100 T nm": 0.72, "1000 T nm": 19.0}, "LAK": {"100 T nm": 0.47, "1000 T nm": 17.0}, "HSE06": {"100 T nm": 0.51, "1000 T nm": 17.0}, "r²SCAN with spin–orbit coupling": {"100 T nm": 0.53, "1000 T nm": 18.0}}}, "Fermi_surface": {"r²SCAN": {"rho_lambda_1e-16_ohm_m2": 11.4, "mean_speed_1e5_m_s": 12.2, "ballistic_conductance_1e15_S_m2": {"(001)": 0.64, "(110)": 0.65, "(111)": 0.678}}, "PBEsol": {"rho_lambda_1e-16_ohm_m2": 11.0, "mean_speed_1e5_m_s": 11.4, "ballistic_conductance_1e15_S_m2": {"(001)": 0.668, "(110)": 0.676, "(111)": 0.7}}, "LAK": {"rho_lambda_1e-16_ohm_m2": 11.3, "mean_speed_1e5_m_s": 12.1, "ballistic_conductance_1e15_S_m2": {"(001)": 0.637, "(110)": 0.655, "(111)": 0.687}}, "HSE06": {"rho_lambda_1e-16_ohm_m2": 11.6, "mean_speed_1e5_m_s": 13.6, "ballistic_conductance_1e15_S_m2": {"(001)": 0.626, "(110)": 0.642, "(111)": 0.67}}, "r²SCAN with spin–orbit coupling": {"rho_lambda_1e-16_ohm_m2": 11.5, "mean_speed_1e5_m_s": 12.0, "ballistic_conductance_1e15_S_m2": {"(001)": 0.633, "(110)": 0.644, "(111)": 0.672}}}, "at_0_K": {"Hall_coefficient_1e-10_m3_C": {"r²SCAN": {"equal_mean_free_paths": 1.36, "equal_relaxation_times": 1.26}}, "largest_change_of_a_component_with_finer_meshes_and_sheets_in_r²SCAN": {"equal_mean_free_paths": {"1e-10_m3_C": 0.0, "percent_of_the_largest_component": 0.0}, "equal_relaxation_times": {"1e-10_m3_C": 0.0, "percent_of_the_largest_component": 0.0}}}, "copper_calculated_likewise": {"Hall_coefficient_at_295_K_1e-10_m3_C": {"with_the_phonons'_scattering": {"r²SCAN": -0.399, "PBEsol": -0.389, "RPBE": -0.477}, "equal_mean_free_paths": {"r²SCAN": -0.357, "PBEsol": -0.358, "LAK": -0.35, "HSE06": -0.375}, "equal_relaxation_times": {"r²SCAN": -0.452, "PBEsol": -0.453, "LAK": -0.444, "HSE06": -0.472}}, "transverse_magnetoresistance_at_100_T_nm_percent": {"r²SCAN": 0.027, "PBEsol": 0.027, "LAK": 0.027, "HSE06": 0.028}}, "structure_in_r²SCAN": {"conventional_cell": {"lengths_A": [6.107, 6.107, 6.107], "angles_deg": [90.0, 90.0, 90.0]}, "primitive_vectors_A": [[0.0, 3.0535, 3.0535], [3.0535, 0.0, 3.0535], [3.0535, 3.0535, 0.0]], "fractional_sites": [["Li", 0.0, 0.0, 0.0], ["Pd", 0.5, 0.5, 0.5], ["Ga", 0.25, 0.25, 0.25], ["Ga", 0.75, 0.75, 0.75]]}, "run_times": ["r²SCAN relaxation of the crystal, with a search for lower electronic states, in our DFT code (4 atoms): 14 s on 32 vCPUs (AMD EPYC).", "r²SCAN Fermi sheets at 295 K, with their orbits in a magnetic field, in our DFT code (4 atoms): 589 s on 16 vCPUs (Intel Xeon).", "r²SCAN Fermi sheets at 0 K, with their orbits in a magnetic field, in our DFT code, 2 runs (4 atoms): 19 to 39 s each on 16 vCPUs (Intel Xeon).", "PBEsol Fermi sheets at 295 K, with their orbits in a magnetic field, in our DFT code (4 atoms): 180 s on 16 vCPUs (Intel Xeon).", "LAK Fermi sheets at 295 K, with their orbits in a magnetic field, in our DFT code (4 atoms): 149 s on 16 vCPUs (AMD EPYC 9755).", "HSE06 Fermi sheets at 295 K, with their orbits in a magnetic field, in our DFT code (4 atoms): 198 s on 16 vCPUs (Intel Xeon).", "r²SCAN with spin–orbit coupling Fermi sheets at 295 K, with their orbits in a magnetic field, in our DFT code, in which at least one calculation stopped for want of memory: 18 s on 16 vCPUs (AMD EPYC).", "r²SCAN with spin–orbit coupling Fermi sheets at 295 K, with their orbits in a magnetic field, in our DFT code (4 atoms): 18 s on 16 vCPUs (AMD EPYC 9R45).", "r²SCAN phonons and their Hall coefficient, in our DFT code (4 atoms): 510 s on 32 vCPUs (Intel Xeon).", "PBEsol relaxation of the crystal, with a search for lower electronic states, in our DFT code (4 atoms): 25 s on 32 vCPUs (AMD EPYC 9755).", "PBEsol phonons and their Hall coefficient, in our DFT code (4 atoms): 690 s on 32 vCPUs (Intel Xeon).", "RPBE relaxation of the crystal, with a search for lower electronic states, in our DFT code (4 atoms): 41 s on 32 vCPUs (Intel Xeon).", "RPBE phonons and their Hall coefficient, in our DFT code (4 atoms): 563 s on 32 vCPUs (Intel Xeon).", "r²SCAN with spin–orbit coupling Fermi sheets at 295 K, for the sum over their triangles, in our DFT code (4 atoms): 44 s on 16 vCPUs (AMD EPYC)."]}